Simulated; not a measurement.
{"material": "PdSb on ZnTe(001)", "family": "metallic compounds on III–V and II–VI semiconductors", "design": {"semiconductor": "ZnTe", "face": "(001)", "contact": "PdSb"}, "name": "PdSb on ZnTe(001)", "semiconductor": "ZnTe", "semiconductor_face": "(001)", "contact": "PdSb", "contact_structure": "relaxed from COD 1538673", "contact_space_group": "P6_3/mmc", "spin": "none, so any magnetic order is left out", "terminating_element": null, "segregated_element": null, "method": "Periodic cells of alternating semiconductor and contact, each with two interfaces and its own orientation of the contact, which takes the strain. The learned potential PET-MAD chose each cell's endings and arrangement. Our DFT code then relaxed all but the semiconductor's middle in r²SCAN (PAW, 480 eV). A barrier joins r²SCAN's Fermi level to the bulk's HSE06 band edges through the electrostatic potential in that middle, with spin–orbit coupling in the valence edge. It and the interface energy are means of the cell's two interfaces. The interface energy is against the bulk semiconductor and the strained contact, whose strain energy is the learned potential's, at the chemical potentials given, which are in the middle of any range that is left free, and against the pure element for any added atoms. That with no reservoir has each cell at the potentials that favour it least, of those that the two crystals allow. A relaxation has settled once its forces are under 0.12 eV/Å and the next step promises under 0.03 eV, or once they are under 0.35 eV/Å and two steps have gained under 0.03 eV.", "check_against_measurements": {"summary": "This method failed its comparison with measurements on such contacts. Against 47 published barriers of cleanly laid contacts on III–V crystals, nearly all pure metals and two on an antimony-covered face, it was 0.30 eV off (root mean square), and 0.19 eV too low on average. The difference between two contacts on one crystal was 0.22 eV off, which is worse than the 0.17 eV of predicting none, though the difference between two semiconductors under one metal did beat that. These compounds, the ordered alloys and interface energies are unchecked. So these values are this method's, and aren't known to be a real contact's.", "properties": {}}, "notes": ["every interface is clean and at 0 K; the search lets the outer 3 to 4 Å of each crystal mix, which for a reactive metal can take up most or all of the contact, as that may be only 11 Å thick", "the search is short and can miss the lowest arrangement, and the barriers have no image lowering or band bending", "the k-mesh is shifted to leave out the zone's centre, so states at a band's very edge aren't sampled; a negative barrier means that the Fermi level lies in the band, and its size is rough", "VASP supplied the band edges' small steps from the k-mesh to the true extrema, and the spin–orbit shift", "the comparison with measurements above has no II–VI crystal; in a separate one, electron barriers on ZnS, ZnTe and CdTe were nearly 0.4 eV too low"], "electron_barrier_eV": 1.26, "hole_barrier_eV": 0.7, "hse06_band_gap_eV": 1.96, "interface_energy_J_per_m2": 0.74, "interface_energy_with_no_reservoir_J_per_m2": 1.09, "values_are": "means over the cells", "cells_without_a_result": 0, "barrier_standard_error_eV": 0.1, "barrier_standard_error_is": "from the 0.14 eV by which such a contact's cells usually scatter", "chemical_potentials_against_the_elements_eV": {"Zn": -0.57, "Te": -0.57, "Pd": -0.44, "Sb": -0.44}, "cells": [{"contact_face": "(10-11)", "contact_strains_percent": [5.2, -2.8], "area_angstrom2": 112.2, "formula": "Pd37Sb32Te48Zn44", "electron_barrier_eV": 1.28, "hole_barrier_eV": 0.68, "interface_energy_J_per_m2": 0.69, "k_mesh": [4, 2, 1], "largest_force_eV_per_angstrom": 0.066, "relaxation_settled": true, "thickest_mixed_layer_angstrom": 0.0, "contact_atoms": 69, "contact_atoms_over_3.6_angstrom_from_the_semiconductors": 44, "structure_from_the_learned_potential": {"lattice_angstrom": [[8.647, 0.0, 0.0], [0.0, 12.971, 0.0], [-0.341, -5.567, 36.587]], "species": ["Pd", "Pd", "Pd", "Pd", "Sb", "Sb", "Sb", "Sb", "Pd", "Sb", "Pd", "Pd", "Sb", "Pd", "Sb", "Sb", "Pd", "Pd", "Pd", "Pd", "Zn", "Zn", "Te", "Te", "Te", "Te", "Te", "Te", "Zn", "Zn", "Zn", "Zn", "Zn", "Zn", "Te", "Te", "Te", "Te", "Te", "Te", "Zn", "Zn", "Zn", "Zn", "Zn", "Zn", "Te", "Te", "Te", "Te", "Te", "Te", "Zn", "Zn", "Zn", "Zn", "Zn", "Zn", "Te", "Te", "Te", "Te", "Te", "Te", "Zn", "Zn", "Zn", "Zn", "Zn", "Zn", "Te", "Te", "Te", "Te", "Te", "Te", "Zn", "Zn", "Zn", "Zn", "Zn", "Zn", "Te", "Te", "Te", "Te", "Te", "Te", "Zn", "Zn", "Zn", "Zn", "Zn", "Zn", "Te", "Te", "Te", "Te", "Te", "Te", "Zn", "Zn", "Zn", "Zn", "Zn", "Zn", "Te", "Te", "Te", "Te", "Te", "Te", "Pd", "Pd", "Pd", "Pd", "Pd", "Sb", "Sb", "Sb", "Sb", "Pd", "Pd", "Pd", "Pd", "Sb", "Sb", "Sb", "Sb", "Pd", "Pd", "Pd", "Pd", "Sb", "Sb", "Sb", "Sb", "Pd", "Pd", "Pd", "Pd", "Sb", "Sb", "Sb", "Sb", "Pd", "Pd", "Pd", "Pd", "Sb", "Sb", "Sb", "Sb", "Pd", "Pd", "Pd", "Pd", "Sb", "Sb", "Sb", "Sb"], "cartesian_positions_angstrom": [[0.105, 4.582, -14.794], [4.475, 4.577, -14.798], [2.228, 11.066, -14.697], [6.586, 11.08, -14.705], [2.349, 0.52, -13.45], [6.639, 0.596, -13.453], [0.075, 6.959, -13.31], [4.408, 6.958, -13.309], [4.463, 2.274, -13.302], [2.308, 4.11, -13.203], [0.225, 2.32, -13.241], [6.577, 8.75, -13.142], [4.39, 10.491, -13.091], [2.235, 8.714, -13.07], [0.096, 10.521, -13.029], [6.63, 4.047, -13.068], [4.548, 12.816, -11.855], [0.077, 12.911, -11.837], [6.552, 6.347, -11.7], [2.233, 6.267, -11.684], [6.48, 10.957, -11.126], [1.472, 2.114, -10.992], [2.196, 8.579, -10.173], [6.519, 8.554, -10.028], [6.448, 4.313, -9.927], [2.228, 12.781, -9.914], [6.534, 0.255, -9.832], [2.081, 4.378, -9.805], [0.105, 8.614, -8.554], [4.276, 8.608, -8.547], [4.332, 4.367, -8.393], [8.526, 4.408, -8.348], [0.092, 12.931, -8.297], [4.365, 12.97, -8.286], [4.32, 2.2, -6.864], [4.319, 6.524, -6.887], [4.326, 10.742, -6.909], [0.005, 2.189, -6.873], [-0.003, 6.552, -6.868], [8.656, 10.729, -6.9], [6.486, 10.809, -5.35], [6.486, 2.162, -5.35], [6.486, 6.486, -5.35], [2.162, 10.809, -5.35], [2.162, 2.162, -5.35], [2.162, 6.486, -5.35], [6.486, 12.971, -3.822], [6.486, 4.324, -3.822], [6.486, 8.647, -3.822], [2.162, 12.971, -3.822], [2.162, 4.324, -3.822], [2.162, 8.647, -3.822], [0.0, 8.647, -2.293], [0.0, 0.0, -2.293], [0.0, 4.324, -2.293], [4.324, 8.647, -2.293], [4.324, 0.0, -2.293], [4.324, 4.324, -2.293], [0.0, 10.809, -0.764], [0.0, 2.162, -0.764], [0.0, 6.486, -0.764], [4.324, 10.809, -0.764], [4.324, 2.162, -0.764], [4.324, 6.486, -0.764], [2.162, 6.486, 0.764], [2.162, 10.809, 0.764], [2.162, 2.162, 0.764], [6.486, 6.486, 0.764], [6.486, 10.809, 0.764], [6.486, 2.162, 0.764], [2.162, 8.647, 2.293], [2.162, 12.971, 2.293], [2.162, 4.324, 2.293], [6.486, 8.647, 2.293], [6.486, 12.971, 2.293], [6.486, 4.324, 2.293], [4.324, 4.324, 3.822], [4.324, 8.647, 3.822], [4.324, 0.0, 3.822], [8.647, 4.324, 3.822], [8.647, 8.647, 3.822], [8.647, 0.0, 3.822], [4.324, 6.486, 5.35], [4.324, 10.809, 5.35], [4.324, 2.162, 5.35], [8.647, 6.486, 5.35], [8.647, 10.809, 5.35], [8.647, 2.162, 5.35], [6.486, 2.152, 6.866], [6.484, 6.462, 6.866], [6.488, 10.845, 6.867], [2.163, 2.129, 6.884], [2.16, 6.475, 6.878], [2.166, 10.845, 6.871], [6.413, 8.653, 8.356], [2.091, 8.669, 8.379], [6.532, 0.015, 8.418], [6.444, 4.302, 8.411], [2.124, 4.301, 8.411], [2.21, 12.961, 8.456], [8.565, 8.643, 9.863], [4.243, 8.629, 9.865], [8.575, 4.257, 9.96], [0.026, 0.06, 10.011], [4.253, 4.24, 9.966], [4.369, 0.048, 10.012], [0.778, 2.195, 11.426], [8.525, 6.499, 11.375], [4.208, 6.485, 11.376], [5.106, 2.182, 11.436], [8.274, 10.794, 11.445], [4.439, 10.765, 11.47], [2.025, 10.882, 12.568], [2.031, 6.462, 13.015], [6.355, 6.505, 13.027], [4.039, 0.238, 13.055], [8.398, 0.246, 13.058], [1.986, 8.843, 14.221], [8.417, 2.54, 14.331], [4.085, 2.532, 14.33], [6.314, 8.873, 14.27], [8.408, 10.699, 14.337], [4.25, 10.693, 14.344], [6.298, 4.223, 14.594], [1.977, 4.223, 14.622], [4.168, 5.965, 14.636], [8.488, 5.968, 14.638], [6.278, 12.525, 14.617], [1.938, 12.554, 14.627], [4.122, 8.373, 15.925], [8.464, 8.378, 15.931], [6.179, 1.91, 16.034], [1.847, 1.936, 16.079], [8.412, 10.824, 17.083], [4.103, 10.818, 17.084], [1.933, 4.313, 17.34], [6.256, 4.295, 17.318], [1.927, 12.506, 17.38], [6.248, 12.52, 17.385], [4.112, 6.025, 17.444], [8.422, 6.026, 17.443], [8.374, 1.29, 17.696], [4.057, 1.292, 17.696], [1.957, 7.767, 17.592], [6.278, 7.776, 17.563], [4.075, 3.714, 18.997], [8.399, 3.717, 18.995], [6.272, 10.172, 18.82], [1.932, 10.179, 18.838], [1.931, 12.598, 20.159], [6.259, 12.589, 20.168], [4.081, 6.106, 20.26], [8.411, 6.118, 20.252], [4.076, 1.39, 20.485], [8.398, 1.388, 20.479], [6.253, 7.87, 20.378], [1.944, 7.871, 20.383], [1.91, 3.044, 20.756], [6.241, 3.067, 20.707], [4.107, 9.597, 20.519], [8.422, 9.591, 20.532]]}, "structure_relaxed_in_r2scan": {"lattice_angstrom": [[8.647, 0.0, 0.0], [0.0, 12.971, 0.0], [-0.344, -5.635, 36.513]], "species": ["Pd", "Pd", "Pd", "Pd", "Sb", "Sb", "Sb", "Sb", "Pd", "Sb", "Pd", "Pd", "Sb", "Pd", "Sb", "Sb", "Pd", "Pd", "Pd", "Pd", "Zn", "Zn", "Te", "Te", "Te", "Te", "Te", "Te", "Zn", "Zn", "Zn", "Zn", "Zn", "Zn", "Te", "Te", "Te", "Te", "Te", "Te", "Zn", "Zn", "Zn", "Zn", "Zn", "Zn", "Te", "Te", "Te", "Te", "Te", "Te", "Zn", "Zn", "Zn", "Zn", "Zn", "Zn", "Te", "Te", "Te", "Te", "Te", "Te", "Zn", "Zn", "Zn", "Zn", "Zn", "Zn", "Te", "Te", "Te", "Te", "Te", "Te", "Zn", "Zn", "Zn", "Zn", "Zn", "Zn", "Te", "Te", "Te", "Te", "Te", "Te", "Zn", "Zn", "Zn", "Zn", "Zn", "Zn", "Te", "Te", "Te", "Te", "Te", "Te", "Zn", "Zn", "Zn", "Zn", "Zn", "Zn", "Te", "Te", "Te", "Te", "Te", "Te", "Pd", "Pd", "Pd", "Pd", "Pd", "Sb", "Sb", "Sb", "Sb", "Pd", "Pd", "Pd", "Pd", "Sb", "Sb", "Sb", "Sb", "Pd", "Pd", "Pd", "Pd", "Sb", "Sb", "Sb", "Sb", "Pd", "Pd", "Pd", "Pd", "Sb", "Sb", "Sb", "Sb", "Pd", "Pd", "Pd", "Pd", "Sb", "Sb", "Sb", "Sb", "Pd", "Pd", "Pd", "Pd", "Sb", "Sb", "Sb", "Sb"], "cartesian_positions_angstrom": [[0.1, 4.584, -14.766], [4.491, 4.596, -14.779], [2.234, 11.086, -14.628], [6.583, 11.106, -14.674], [2.367, 0.543, -13.433], [6.64, 0.636, -13.44], [0.072, 6.977, -13.31], [4.422, 6.981, -13.307], [4.462, 2.293, -13.287], [2.312, 4.091, -13.206], [0.241, 2.305, -13.22], [6.578, 8.734, -13.142], [4.403, 10.467, -13.07], [2.238, 8.729, -13.019], [0.085, 10.485, -13.035], [6.636, 4.023, -13.044], [4.565, 12.789, -11.854], [0.035, 12.84, -11.82], [6.563, 6.328, -11.704], [2.228, 6.243, -11.688], [6.508, 10.99, -11.103], [1.422, 2.06, -10.946], [2.201, 8.563, -10.184], [6.526, 8.58, -10.037], [6.452, 4.282, -9.954], [2.21, 12.735, -9.91], [6.526, 0.307, -9.831], [2.089, 4.35, -9.836], [0.104, 8.619, -8.576], [4.289, 8.615, -8.569], [4.335, 4.366, -8.412], [8.529, 4.413, -8.37], [0.078, 12.923, -8.293], [4.357, 12.966, -8.295], [4.319, 2.2, -6.861], [4.319, 6.525, -6.898], [4.325, 10.74, -6.905], [0.004, 2.192, -6.871], [-0.003, 6.553, -6.875], [8.654, 10.723, -6.89], [6.486, 10.809, -5.35], [6.486, 2.162, -5.35], [6.486, 6.486, -5.35], [2.162, 10.809, -5.35], [2.162, 2.162, -5.35], [2.162, 6.486, -5.35], [6.486, 12.971, -3.822], [6.486, 4.324, -3.822], [6.486, 8.647, -3.822], [2.162, 12.971, -3.822], [2.162, 4.324, -3.822], [2.162, 8.647, -3.822], [0.0, 8.647, -2.293], [0.0, 0.0, -2.293], [0.0, 4.324, -2.293], [4.324, 8.647, -2.293], [4.324, 0.0, -2.293], [4.324, 4.324, -2.293], [0.0, 10.809, -0.764], [0.0, 2.162, -0.764], [0.0, 6.486, -0.764], [4.324, 10.809, -0.764], [4.324, 2.162, -0.764], [4.324, 6.486, -0.764], [2.162, 6.486, 0.764], [2.162, 10.809, 0.764], [2.162, 2.162, 0.764], [6.486, 6.486, 0.764], [6.486, 10.809, 0.764], [6.486, 2.162, 0.764], [2.162, 8.647, 2.293], [2.162, 12.971, 2.293], [2.162, 4.324, 2.293], [6.486, 8.647, 2.293], [6.486, 12.971, 2.293], [6.486, 4.324, 2.293], [4.324, 4.324, 3.822], [4.324, 8.647, 3.822], [4.324, 0.0, 3.822], [8.647, 4.324, 3.822], [8.647, 8.647, 3.822], [8.647, 0.0, 3.822], [4.324, 6.486, 5.35], [4.324, 10.809, 5.35], [4.324, 2.162, 5.35], [8.647, 6.486, 5.35], [8.647, 10.809, 5.35], [8.647, 2.162, 5.35], [6.486, 2.15, 6.887], [6.484, 6.47, 6.883], [6.49, 10.855, 6.88], [2.162, 2.131, 6.901], [2.16, 6.473, 6.889], [2.167, 10.857, 6.881], [6.418, 8.672, 8.372], [2.095, 8.678, 8.379], [6.535, 0.013, 8.458], [6.423, 4.308, 8.423], [2.102, 4.304, 8.424], [2.213, 12.965, 8.484], [8.58, 8.67, 9.882], [4.237, 8.654, 9.884], [8.542, 4.256, 9.984], [0.039, 0.079, 10.063], [4.219, 4.238, 9.989], [4.372, 0.077, 10.061], [0.774, 2.234, 11.467], [8.516, 6.523, 11.372], [4.2, 6.507, 11.372], [5.101, 2.222, 11.479], [8.251, 10.798, 11.504], [4.462, 10.771, 11.514], [2.031, 10.884, 12.54], [2.026, 6.492, 12.983], [6.351, 6.512, 12.997], [4.068, 0.247, 13.066], [8.439, 0.254, 13.069], [1.962, 8.853, 14.22], [8.436, 2.551, 14.375], [4.114, 2.539, 14.382], [6.307, 8.896, 14.271], [8.426, 10.732, 14.347], [4.238, 10.74, 14.352], [6.311, 4.246, 14.605], [2.001, 4.25, 14.623], [4.174, 5.967, 14.578], [8.498, 5.974, 14.582], [6.292, 12.523, 14.633], [1.948, 12.557, 14.625], [4.106, 8.381, 15.867], [8.469, 8.381, 15.896], [6.218, 1.925, 16.044], [1.884, 1.931, 16.055], [8.408, 10.8, 17.098], [4.1, 10.794, 17.099], [1.933, 4.295, 17.355], [6.258, 4.295, 17.334], [1.941, 12.49, 17.362], [6.258, 12.51, 17.398], [4.094, 5.99, 17.359], [8.429, 5.991, 17.372], [8.392, 1.3, 17.655], [4.07, 1.298, 17.657], [1.957, 7.74, 17.534], [6.272, 7.74, 17.477], [4.077, 3.728, 18.995], [8.413, 3.726, 18.998], [6.267, 10.128, 18.76], [1.923, 10.156, 18.786], [1.93, 12.576, 20.144], [6.262, 12.569, 20.147], [4.079, 6.114, 20.233], [8.413, 6.123, 20.23], [4.065, 1.365, 20.434], [8.392, 1.359, 20.431], [6.256, 7.849, 20.342], [1.946, 7.853, 20.349], [1.912, 3.03, 20.711], [6.243, 3.05, 20.645], [4.104, 9.552, 20.465], [8.413, 9.539, 20.471]]}}, {"contact_face": "(10-10)", "contact_strains_percent": [2.8, -5.9], "area_angstrom2": 112.2, "formula": "Pd40Sb30Te49Zn47", "electron_barrier_eV": 1.23, "hole_barrier_eV": 0.73, "interface_energy_J_per_m2": 0.78, "k_mesh": [4, 2, 1], "largest_force_eV_per_angstrom": 0.063, "relaxation_settled": true, "thickest_mixed_layer_angstrom": 0.0, "contact_atoms": 70, "contact_atoms_over_3.6_angstrom_from_the_semiconductors": 41, "structure_from_the_learned_potential": {"lattice_angstrom": [[4.324, 8.647, 0.0], [-8.647, 8.647, 0.0], [-4.895, 1.13, 36.937]], "species": ["Sb", "Sb", "Sb", "Sb", "Sb", "Sb", "Sb", "Sb", "Sb", "Sb", "Pd", "Pd", "Pd", "Pd", "Pd", "Pd", "Pd", "Pd", "Pd", "Pd", "Zn", "Zn", "Zn", "Zn", "Zn", "Te", "Te", "Te", "Te", "Te", "Te", "Zn", "Zn", "Zn", "Zn", "Zn", "Zn", "Te", "Te", "Te", "Te", "Te", "Te", "Zn", "Zn", "Zn", "Zn", "Zn", "Zn", "Te", "Te", "Te", "Te", "Te", "Te", "Zn", "Zn", "Zn", "Zn", "Zn", "Zn", "Te", "Te", "Te", "Te", "Te", "Te", "Zn", "Zn", "Zn", "Zn", "Zn", "Zn", "Te", "Te", "Te", "Te", "Te", "Te", "Zn", "Zn", "Zn", "Zn", "Zn", "Zn", "Te", "Te", "Te", "Te", "Te", "Te", "Zn", "Zn", "Zn", "Zn", "Zn", "Zn", "Te", "Te", "Te", "Te", "Te", "Te", "Zn", "Zn", "Zn", "Zn", "Zn", "Zn", "Te", "Te", "Te", "Te", "Te", "Te", "Te", "Pd", "Pd", "Pd", "Pd", "Pd", "Pd", "Pd", "Pd", "Pd", "Pd", "Sb", "Sb", "Sb", "Sb", "Sb", "Sb", "Sb", "Sb", "Sb", "Sb", "Pd", "Pd", "Pd", "Pd", "Pd", "Pd", "Pd", "Pd", "Pd", "Pd", "Sb", "Sb", "Sb", "Sb", "Sb", "Sb", "Sb", "Sb", "Sb", "Sb", "Pd", "Pd", "Pd", "Pd", "Pd", "Pd", "Pd", "Pd", "Pd", "Pd"], "cartesian_positions_angstrom": [[-4.135, 6.084, -14.904], [-3.26, 13.106, -14.874], [-0.781, 7.989, -14.868], [-6.745, 11.352, -14.79], [2.688, 9.752, -14.72], [2.265, 6.28, -13.948], [-7.152, 7.824, -13.746], [-3.734, 9.975, -13.728], [-1.17, 4.376, -13.624], [-0.209, 11.063, -13.542], [-4.486, 7.596, -12.799], [-0.057, 6.59, -12.702], [-3.805, 4.835, -12.627], [-4.135, 14.399, -12.658], [-1.622, 8.942, -12.569], [3.39, 8.354, -12.587], [-2.41, 12.161, -12.531], [1.425, 4.12, -12.518], [-6.13, 9.981, -12.491], [-2.207, 2.376, -12.107], [-4.838, 12.054, -11.872], [0.2, 1.947, -11.957], [-6.009, 6.078, -11.484], [-2.409, 6.634, -11.421], [2.196, 6.51, -11.114], [-6.387, 8.557, -10.104], [-2.25, 4.293, -10.029], [2.146, 8.891, -10.04], [-2.133, 8.784, -9.905], [-2.173, 12.737, -9.858], [2.109, 4.312, -9.761], [-8.592, 8.666, -8.549], [-4.346, 8.66, -8.454], [-0.008, 8.649, -8.409], [-4.295, 4.29, -8.376], [-0.164, 4.313, -8.357], [-4.28, 12.993, -8.298], [-0.004, 2.128, -6.9], [-0.001, 6.491, -6.886], [0.012, 10.789, -6.854], [-4.326, 6.489, -6.902], [-4.33, 10.788, -6.862], [-4.321, 15.204, -6.902], [-6.486, 6.486, -5.35], [-6.486, 10.809, -5.35], [2.162, 6.486, -5.35], [-2.162, 2.162, -5.35], [-2.162, 6.486, -5.35], [-2.162, 10.809, -5.35], [-6.486, 8.647, -3.822], [-6.486, 12.971, -3.822], [2.162, 8.647, -3.822], [-2.162, 4.324, -3.822], [-2.162, 8.647, -3.822], [-2.162, 12.971, -3.822], [-4.324, 4.324, -2.293], [-4.324, 8.647, -2.293], [-4.324, 12.971, -2.293], [4.324, 8.647, -2.293], [0.0, 4.324, -2.293], [0.0, 8.647, -2.293], [-4.324, 6.486, -0.764], [-4.324, 10.809, -0.764], [-4.324, 15.133, -0.764], [0.0, 2.162, -0.764], [0.0, 6.486, -0.764], [0.0, 10.809, -0.764], [-2.162, 2.162, 0.764], [-2.162, 6.486, 0.764], [-2.162, 10.809, 0.764], [-6.486, 6.486, 0.764], [-6.486, 10.809, 0.764], [2.162, 6.486, 0.764], [-2.162, 4.324, 2.293], [-2.162, 8.647, 2.293], [-2.162, 12.971, 2.293], [-6.486, 8.647, 2.293], [-6.486, 12.971, 2.293], [2.162, 8.647, 2.293], [4.324, 8.647, 3.822], [0.0, 4.324, 3.822], [0.0, 8.647, 3.822], [0.0, 12.971, 3.822], [-4.324, 8.647, 3.822], [-4.324, 12.971, 3.822], [0.0, 2.162, 5.35], [0.0, 6.486, 5.35], [0.0, 10.809, 5.35], [-4.324, 6.486, 5.35], [-4.324, 10.809, 5.35], [-4.324, 15.133, 5.35], [-6.5, 6.655, 6.871], [-6.498, 10.757, 6.911], [2.162, 6.483, 6.84], [2.174, 10.857, 6.913], [-2.149, 6.31, 6.871], [-2.162, 10.806, 6.826], [-1.99, 13.059, 8.226], [-2.34, 8.554, 8.226], [2.063, 8.634, 8.371], [-6.385, 12.977, 8.373], [-6.651, 8.693, 8.622], [-2.0, 4.273, 8.623], [-0.211, 8.648, 9.696], [-4.114, 12.971, 9.707], [-4.359, 8.472, 9.956], [-4.296, 4.494, 9.953], [0.327, 4.546, 10.164], [3.996, 8.426, 10.169], [-0.658, 10.844, 11.165], [-3.665, 10.765, 11.173], [-0.129, 6.769, 11.484], [-4.192, 14.85, 11.492], [-4.33, 6.48, 11.796], [2.655, 9.904, 12.17], [-6.964, 11.725, 12.189], [-6.665, 6.907, 13.39], [-1.988, 6.083, 13.376], [1.508, 7.746, 13.493], [-5.821, 13.881, 13.516], [-0.703, 3.453, 13.581], [-7.95, 9.536, 13.595], [-3.219, 8.705, 13.607], [-1.121, 12.932, 13.606], [0.188, 10.35, 13.629], [-4.504, 11.288, 13.634], [0.401, 5.61, 14.716], [-4.722, 16.018, 14.734], [-5.615, 9.02, 14.74], [-3.043, 3.971, 14.725], [-2.158, 10.816, 14.826], [-2.576, 7.294, 15.756], [-1.763, 14.343, 15.768], [0.884, 9.042, 15.817], [-5.191, 12.553, 15.838], [-0.018, 2.196, 15.884], [-2.762, 12.162, 17.182], [3.265, 8.668, 17.148], [-3.728, 5.163, 17.094], [-6.293, 10.356, 17.134], [-0.234, 6.905, 17.087], [-1.541, 9.492, 17.158], [-4.115, 14.715, 17.13], [-2.422, 2.585, 17.13], [-4.913, 7.809, 17.112], [1.102, 4.335, 17.156], [-3.913, 10.022, 18.432], [2.15, 6.51, 18.424], [-0.433, 11.647, 18.482], [-7.319, 8.18, 18.438], [-1.307, 4.741, 18.391], [-0.864, 8.206, 19.486], [-3.443, 13.428, 19.528], [2.559, 9.962, 19.503], [-4.296, 6.437, 19.475], [-6.9, 11.604, 19.52], [-1.078, 12.96, 20.898], [-8.067, 9.469, 20.809], [-1.917, 6.026, 20.76], [-4.529, 11.284, 20.891], [1.535, 7.773, 20.788], [0.176, 10.344, 20.856], [-6.628, 6.907, 20.814], [-0.632, 3.459, 20.774], [-3.268, 8.694, 20.714], [-5.852, 13.786, 20.745]]}, "structure_relaxed_in_r2scan": {"lattice_angstrom": [[4.324, 8.647, 0.0], [-8.647, 8.647, 0.0], [-4.896, 1.124, 36.872]], "species": ["Sb", "Sb", "Sb", "Sb", "Sb", "Sb", "Sb", "Sb", "Sb", "Sb", "Pd", "Pd", "Pd", "Pd", "Pd", "Pd", "Pd", "Pd", "Pd", "Pd", "Zn", "Zn", "Zn", "Zn", "Zn", "Te", "Te", "Te", "Te", "Te", "Te", "Zn", "Zn", "Zn", "Zn", "Zn", "Zn", "Te", "Te", "Te", "Te", "Te", "Te", "Zn", "Zn", "Zn", "Zn", "Zn", "Zn", "Te", "Te", "Te", "Te", "Te", "Te", "Zn", "Zn", "Zn", "Zn", "Zn", "Zn", "Te", "Te", "Te", "Te", "Te", "Te", "Zn", "Zn", "Zn", "Zn", "Zn", "Zn", "Te", "Te", "Te", "Te", "Te", "Te", "Zn", "Zn", "Zn", "Zn", "Zn", "Zn", "Te", "Te", "Te", "Te", "Te", "Te", "Zn", "Zn", "Zn", "Zn", "Zn", "Zn", "Te", "Te", "Te", "Te", "Te", "Te", "Zn", "Zn", "Zn", "Zn", "Zn", "Zn", "Te", "Te", "Te", "Te", "Te", "Te", "Te", "Pd", "Pd", "Pd", "Pd", "Pd", "Pd", "Pd", "Pd", "Pd", "Pd", "Sb", "Sb", "Sb", "Sb", "Sb", "Sb", "Sb", "Sb", "Sb", "Sb", "Pd", "Pd", "Pd", "Pd", "Pd", "Pd", "Pd", "Pd", "Pd", "Pd", "Sb", "Sb", "Sb", "Sb", "Sb", "Sb", "Sb", "Sb", "Sb", "Sb", "Pd", "Pd", "Pd", "Pd", "Pd", "Pd", "Pd", "Pd", "Pd", "Pd"], "cartesian_positions_angstrom": [[-4.131, 6.113, -14.86], [-3.259, 13.104, -14.858], [-0.78, 8.004, -14.855], [-6.763, 11.362, -14.789], [2.692, 9.791, -14.708], [2.253, 6.395, -13.901], [-7.137, 7.805, -13.761], [-3.776, 10.008, -13.69], [-1.181, 4.375, -13.629], [-0.229, 11.029, -13.57], [-4.496, 7.615, -12.753], [-0.094, 6.589, -12.699], [-3.852, 4.806, -12.61], [-4.173, 14.388, -12.676], [-1.652, 8.953, -12.571], [3.496, 8.428, -12.566], [-2.403, 12.196, -12.519], [1.447, 4.171, -12.533], [-6.208, 9.965, -12.482], [-2.231, 2.36, -12.122], [-4.851, 12.034, -11.88], [0.188, 2.062, -11.9], [-6.063, 6.057, -11.493], [-2.409, 6.61, -11.444], [2.134, 6.517, -11.13], [-6.407, 8.531, -10.096], [-2.222, 4.27, -10.045], [2.148, 8.879, -10.048], [-2.144, 8.754, -9.912], [-2.151, 12.697, -9.847], [2.141, 4.318, -9.753], [-8.605, 8.658, -8.553], [-4.353, 8.648, -8.461], [-0.016, 8.623, -8.423], [-4.269, 4.28, -8.386], [-0.152, 4.311, -8.358], [-4.246, 13.008, -8.306], [-0.004, 2.125, -6.897], [0.001, 6.483, -6.879], [0.014, 10.773, -6.858], [-4.323, 6.48, -6.898], [-4.329, 10.788, -6.866], [-4.318, 15.204, -6.89], [-6.486, 6.486, -5.35], [-6.486, 10.809, -5.35], [2.162, 6.486, -5.35], [-2.162, 2.162, -5.35], [-2.162, 6.486, -5.35], [-2.162, 10.809, -5.35], [-6.486, 8.647, -3.822], [-6.486, 12.971, -3.822], [2.162, 8.647, -3.822], [-2.162, 4.324, -3.822], [-2.162, 8.647, -3.822], [-2.162, 12.971, -3.822], [-4.324, 4.324, -2.293], [-4.324, 8.647, -2.293], [-4.324, 12.971, -2.293], [4.324, 8.647, -2.293], [0.0, 4.324, -2.293], [0.0, 8.647, -2.293], [-4.324, 6.486, -0.764], [-4.324, 10.809, -0.764], [-4.324, 15.133, -0.764], [0.0, 2.162, -0.764], [0.0, 6.486, -0.764], [0.0, 10.809, -0.764], [-2.162, 2.162, 0.764], [-2.162, 6.486, 0.764], [-2.162, 10.809, 0.764], [-6.486, 6.486, 0.764], [-6.486, 10.809, 0.764], [2.162, 6.486, 0.764], [-2.162, 4.324, 2.293], [-2.162, 8.647, 2.293], [-2.162, 12.971, 2.293], [-6.486, 8.647, 2.293], [-6.486, 12.971, 2.293], [2.162, 8.647, 2.293], [4.324, 8.647, 3.822], [0.0, 4.324, 3.822], [0.0, 8.647, 3.822], [0.0, 12.971, 3.822], [-4.324, 8.647, 3.822], [-4.324, 12.971, 3.822], [0.0, 2.162, 5.35], [0.0, 6.486, 5.35], [0.0, 10.809, 5.35], [-4.324, 6.486, 5.35], [-4.324, 10.809, 5.35], [-4.324, 15.133, 5.35], [-6.5, 6.66, 6.881], [-6.496, 10.756, 6.925], [2.162, 6.481, 6.856], [2.172, 10.86, 6.925], [-2.148, 6.307, 6.881], [-2.162, 10.807, 6.834], [-1.989, 13.062, 8.227], [-2.338, 8.553, 8.226], [2.066, 8.636, 8.383], [-6.389, 12.976, 8.389], [-6.658, 8.688, 8.628], [-1.989, 4.278, 8.627], [-0.216, 8.636, 9.71], [-4.106, 12.978, 9.718], [-4.362, 8.455, 9.965], [-4.288, 4.506, 9.963], [0.343, 4.561, 10.208], [3.977, 8.401, 10.202], [-0.674, 10.845, 11.172], [-3.633, 10.76, 11.173], [-0.122, 6.772, 11.511], [-4.203, 14.844, 11.518], [-4.321, 6.482, 11.828], [2.654, 9.924, 12.21], [-6.971, 11.687, 12.22], [-6.667, 6.939, 13.376], [-1.975, 6.042, 13.381], [1.521, 7.74, 13.51], [-5.826, 13.853, 13.53], [-0.69, 3.451, 13.618], [-7.96, 9.532, 13.656], [-3.206, 8.692, 13.591], [-1.12, 12.94, 13.602], [0.186, 10.337, 13.631], [-4.474, 11.292, 13.63], [0.403, 5.61, 14.733], [-4.717, 16.003, 14.738], [-5.589, 9.006, 14.74], [-3.055, 3.971, 14.73], [-2.149, 10.81, 14.83], [-2.575, 7.312, 15.747], [-1.749, 14.341, 15.752], [0.882, 9.012, 15.818], [-5.18, 12.562, 15.831], [-0.027, 2.195, 15.919], [-2.77, 12.153, 17.17], [3.253, 8.666, 17.16], [-3.693, 5.181, 17.088], [-6.271, 10.376, 17.076], [-0.25, 6.885, 17.086], [-1.515, 9.502, 17.154], [-4.093, 14.721, 17.096], [-2.442, 2.576, 17.088], [-4.943, 7.795, 17.113], [1.104, 4.329, 17.165], [-3.901, 10.006, 18.405], [2.166, 6.479, 18.416], [-0.446, 11.674, 18.472], [-7.331, 8.222, 18.424], [-1.315, 4.731, 18.413], [-0.864, 8.195, 19.457], [-3.457, 13.46, 19.487], [2.542, 9.996, 19.471], [-4.285, 6.433, 19.44], [-6.897, 11.595, 19.479], [-1.091, 12.976, 20.832], [-8.078, 9.478, 20.789], [-1.927, 6.056, 20.796], [-4.529, 11.271, 20.803], [1.559, 7.766, 20.736], [0.168, 10.338, 20.814], [-6.623, 6.932, 20.765], [-0.627, 3.466, 20.751], [-3.285, 8.695, 20.68], [-5.84, 13.777, 20.766]]}}], "notes_on_the_results": {"notes": ["the search could add or remove atoms at the chemical potentials given, as if from a reservoir, and the interface energy includes what that gained; had the two crystals been their only source, with pure elements left over, the same cells would give 1.09 J/m², or less if those elements reacted in turn", "the calculated gap is 0.2 to 0.4 eV narrower than the measured one"]}, "run_times": ["structure search with the learned potential PET-MAD, 2 runs (161 to 166 atoms): 1,017 to 1,050 s each on 16 vCPUs (AMD EPYC).", "r²SCAN relaxation in our DFT code, 2 runs (161 to 166 atoms): 152 to 251 s each on 60 vCPUs (AMD EPYC, Intel Xeon).", "r²SCAN single point in our DFT code (161 atoms): 455 s on 60 vCPUs (AMD EPYC).", "r²SCAN single point in our DFT code (166 atoms): 168 s on 60 vCPUs (AMD EPYC)."]}